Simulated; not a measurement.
{"formula": "CaBi2O5", "space_group": "C2/c", "property": "refractive index and optical absorption", "method": {"name": "r²SCAN by independent particles, moved to HSE06's gap, without excitons, local fields, phonons or spin–orbit coupling", "program": "dft", "known_error": "In our tests on 54 crystals with direct gaps over 1.2 eV, it missed the refractive index measured below the gap by 3% on average, while Abbe numbers were about a quarter too high, and absorption near the edge was often only half the measured."}, "notes": ["If p, d or f levels of Bi form a band edge, spin–orbit coupling mixes them, which can brighten a weak or forbidden transition, though not one that parity forbids.", "Coordinates of k are in the reciprocal axes of the conventional cell."], "caution": "Some of these results are doubtful; see the notes after them.", "values": {"refractive_index_at_long_wavelengths": 3.05, "electronic_permittivity": 9.32, "refractive_index_at_589_nm": 2.16, "refractive_index_at_589_nm_by_polarisation": {"along b": 2.16, "at 35° from a": 2.1, "at 36° from c": 2.27}, "birefringence_at_long_wavelengths": 1.0, "birefringence_at_589_nm": 0.176, "abbe_number": null, "onset_of_direct_absorption_at_1_per_μm_eV": 0.68, "onset_above_band_gap_eV": 0.2, "onset_of_direct_absorption_at_10_per_μm_eV": 0.69, "direct_absorption_at_589_nm_per_μm": 15, "efficiency_of_an_ideal_solar_cell_0.5_μm_thick_by_direct_absorption_percent": 12.3}, "structure": {"cell": {"a": 12.846, "b": 11.474, "c": 11.177, "beta": 90.48}, "sites": [["Ca", "4e", 0, 0.1771, 0.25], ["Ca", "8f", 0.1659, 0.3601, 0.0715], ["Bi", "8f", 0.0033, 0.1419, 0.9424], ["Bi", "8f", 0.1613, 0.3656, 0.4316], ["Bi", "8f", 0.167, 0.3189, 0.7519], ["O", "4e", 0, 0.7386, 0.25], ["O", "8f", 0.0024, 0.2937, 0.4271], ["O", "8f", 0.0055, 0.0411, 0.1055], ["O", "8f", 0.1626, 0.4438, 0.6168], ["O", "8f", 0.1589, 0.2024, 0.5936], ["O", "8f", 0.1619, 0.2031, 0.9078], ["O", "8f", 0.1591, 0.4473, 0.8809], ["O", "8f", 0.1784, 0.2375, 0.2479]], "relaxed_in": "r²SCAN", "starting_structure": "a calculated one from the Materials Project"}, "ground_state": {"method": "r²SCAN", "program": "dft", "energy_above_hull_meV_per_atom": 93, "magnetic_order": "none"}, "notes_on_the_results": {"notes": ["Every transition is moved up by 0.34 eV, which makes the least direct gap 0.68 eV, as in HSE06. The band gap in HSE06 is 0.48 eV, and without phonons nothing is absorbed between the two.", "The transition across r²SCAN's least direct gap, at the zone-boundary point k = (0.5, 0.5, 0), is weak: its Kane energy 2|p|²/m is 0.11 eV, as a mean over polarisations. No transition at that point up to 3.0 eV higher has a mean Kane energy of 1 eV. But absorption is strong just above that gap, so the transition across the least direct gap doesn't describe the edge.", "Up to 8 eV, the mean ε₂, smoothed by 0.1 eV, has 6 peaks, of which the lowest in energy and the most prominent are 12 at 0.8 eV, 4.3 at 1.4 eV, 2.8 at 2.1 eV and 5.7 at 6.9 eV.", "Light of 589 nm lies above the direct gap, so the index there is the real part of a complex one, which we haven't tested and which can change fast with the wavelength. The mean index doesn't rise from 656 nm to 486, where it is 2.25 and 1.93, so it has no Abbe number.", "Sunlight (AM1.5G) offers 66.8 mA/cm² above the band gap of 0.48 eV, of which a film 500 nm thick on a mirror, with no reflection at its front, absorbs 60.9 by direct transitions. With only the radiative loss of a perfect absorber with that gap, a film's efficiency would be 12.3%.", "Where absorption is strong near so narrow a direct gap, a small error in that gap changes the index greatly, even at long wavelengths. So the index, the permittivity and any birefringence may be far off.", "The onsets share the error of HSE06's gap. In our tests on 27 semiconductors to which it gave under 1 eV, HSE06 missed the measured gap by 0.2 eV on average.", "The remaining notes are on the crystal's structure and ground state.", "Another structure of this formula, one from the Materials Project in space group Pbca, lies 85 meV per atom below the crystal.", "The ground state's band edges weren't searched for again with spin–orbit coupling, so its gap with that may be too wide.", "In r²SCAN, a gap as narrow as this crystal's is often half the real one, or less."]}, "run_times": {"this_property": ["HSE06 single point with band energies, 2 runs (48 atoms, 16 k-points): 47 s (bands at 4 k-points) and 48 s (bands at 8 k-points) on 32 vCPUs (AMD EPYC).", "r²SCAN single point with independent-particle optics (48 atoms, 36 k-points, 18-point k-mesh for the optics, 405 bands, k·p interpolation between the k-points): 2.2 min on 16 vCPUs (Intel Xeon).", "r²SCAN single point with independent-particle optics (48 atoms, 36 k-points, 1 k-point for the optics, 86 empty bands): 73 s on 16 vCPUs (Intel Xeon).", "Together these used 1.8 vCPU-hours."]}}